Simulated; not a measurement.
{"formula": "Zr3Mn2In", "space_group": "P4/mmm", "property": "relaxed structure and formation energy", "method": {"name": "r²SCAN", "program": "dft", "known_error": "On magnetic metals in our tests, it missed measured formation enthalpies by 0.08 eV per atom and volumes by 2% on average. Its competing phases and elements may have used any of our builds. Put on one zero, their energies agreed within 0.13 meV per atom in nine of ten, but about one magnetic run in fifty ended in another state."}, "notes": ["A learned potential took the relaxation's first steps, and DFT finished it. No distortion of lower symmetry was looked for, except any that an order of spins or orbitals brings, so the crystal may be unstable against one.", "The hull is built from a list of measured and predicted phases of these elements, in the same method. Most of those were relaxed by a learned potential and then loosely by DFT, which in a few left the potential's cell as it was.", "In our tests the cohesive energies of 22 transition metals missed by 0.4 eV per atom on average, and a compound carries its elements' errors in proportion.", "The states at the Fermi level are averaged over about 0.1 eV.", "A label such as Zr1 counts that element's sites, in the structure's order.", "Our list of phases has no other structure of this formula, so none was compared.", "r²SCAN can give a metal moments that are too large, or that the real one lacks, and can choose the wrong order.", "r²SCAN's large moments on Mn made several metals' volumes over 5% too large in our tests."], "caution": "Some of these results are doubtful; see the notes after them.", "values": {"formation_energy_eV_per_atom": -0.154, "energy_above_hull_meV_per_atom": 106, "cohesive_energy_eV_per_atom": 4.48, "band_gap_eV": 0.0, "states_at_fermi_level_per_eV_per_atom": 0.82, "unenhanced_sommerfeld_coefficient_mJ_per_K2_per_mol_of_atoms": 1.94, "density_g_per_cm3": 6.86, "volume_Å3_per_atom": 20.1, "magnetic_order": "antiferromagnetic", "kind_of_order_is_decided_in_this_method": true, "net_moment_μB_per_formula_unit": 0.0, "dimensions_of_bonding": 3, "is_polar": false, "nearest_neighbours_Å": {"Zr–Mn": 2.93, "In–In": 3.12}, "neighbours": {"Zr1": "8 Mn at 2.97 Å and 4 Zr at 3.12 Å [cuboctahedron]", "Zr2": "4 Mn at 2.93 Å, 4 Zr at 3.12 Å and 4 In at 3.17 Å [cuboctahedron]", "Mn": "8 Zr (4 at 2.93 and 4 at 2.97 Å) and 4 Mn at 3.12 Å [cuboctahedron]", "In": "4 In at 3.12 Å and 8 Zr at 3.17 Å [cuboctahedron]"}, "lowest_mixture_of_other_formulas": [{"formula": "ZrMn2", "space_group": "P6_3/mmc", "share_of_atoms": 0.5, "formation_energy_eV_per_atom": -0.171, "structure_is_from": "the Materials Project"}, {"formula": "Zr5In3", "space_group": "I4/mcm", "share_of_atoms": 0.333, "formation_energy_eV_per_atom": -0.375, "structure_is_by_analogy": true}, {"formula": "Zr3In", "space_group": "Pm-3m", "share_of_atoms": 0.167, "formation_energy_eV_per_atom": -0.298, "structure_is_from": "the Materials Project"}], "energy_above_that_mixture_meV_per_atom": 106}, "structure": {"cell": {"a": 3.12, "c": 12.388}, "sites": [["Zr", "1a", 0, 0, 0], ["Zr", "2g", 0, 0, 0.3161], ["Mn", "2h", 0.5, 0.5, 0.1599], ["In", "1d", 0.5, 0.5, 0.5]], "relaxed_in": "r²SCAN", "before_relaxation": {"source": "a guess, made by putting other elements into a known structure and scaling its cell", "space_group": "P4/mmm", "cell": {"a": 3.285, "c": 10.028}, "sites": [["Zr", "1a", 0, 0, 0], ["Zr", "2g", 0, 0, 0.3079], ["Mn", "2h", 0.5, 0.5, 0.1628], ["In", "1d", 0.5, 0.5, 0.5]]}}, "notes_on_the_results": {"notes": ["The crystal's relaxation moved far from the starting structure.", "The formation energy is relative to ω-Zr (lower in r²SCAN than its usual form), antiferromagnetic δ-Mn (lower in r²SCAN than its usual form) and tetragonal In."]}, "run_times": {"relaxation_and_ground_state": ["The learned potential PET-OMat, first guess at the structure, which DFT may not use (6 atoms): 8 s on 4 vCPUs (Intel Xeon).", "r²SCAN single point, 4 runs (6 atoms, spin-polarised): from 18 s (100 k-points) to 30 s (392 k-points, light settings) on 4 vCPUs (AMD EPYC), summing to 98 s.", "r²SCAN relaxation, 8 runs (spin-polarised): from 14 s (6 atoms, 288 k-points, 6 steps) to 29 s (12 atoms, 144 k-points, 7 steps) on 16 vCPUs (AMD EPYC), summing to 2.5 min.", "r²SCAN single point, 16 runs (spin-polarised): from 13 s (6 atoms, 392 k-points, light settings) to 32 s (12 atoms, 200 k-points, light settings) on 4 vCPUs (AMD EPYC), summing to 4.8 min.", "r²SCAN single point, 5 runs (12 atoms, spin-polarised): from 11 s (200 k-points, light settings) to 16 s (392 k-points) on 16 vCPUs (AMD EPYC), summing to 69 s.", "r²SCAN single point with band energies (12 atoms, 392 k-points, bands at 120 k-points, spin-polarised): 24 s on 16 vCPUs (AMD EPYC).", "Together these used 90 vCPU-minutes."]}}